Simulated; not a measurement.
{"series": "Core levels after a step on bare TiN(100): BL₃ dissociates at its bond to L", "what_changes": "the ligand L", "about": "These values are gathered from the members' own records, and the series may have further members that aren't given here. A pair of members is compared in the methods that have both. The methods disagree on it if two put it in opposite orders, each by more than any stated margin, and it's otherwise too close to tell if one is within that margin. Signs are counted likewise. A percentage is null where the mean size is within the margin. Agreement between methods doesn't show that they're right.", "quantities": [{"quantity": "B 1s binding energy from the Fermi level, in eV", "methods_and_checks": ["Plane-wave PAW DFT in VASP 6.6.1, as the difference of total energies with and without a core hole, corrected on a surface for the hole's periodic images. Each functional takes the same structure, which r²SCAN+rVV10 in our DFT code relaxed, mostly from a learned potential's proposal. Each element's binding energies are tied to one measured line, so the functionals' agreement on their size shows little, and it's their changes between members that test them. The runs have a frozen core, and on our test molecules r²SCAN's 2p shifts of Al, Si, P and S were on average 6 to 7% larger than all-electron PySCF's, by up to 0.6 eV, and some metals' were off by as large a share or more. A small shift whose initial- and final-state parts nearly cancel can be off by a larger one. A member with unlike atoms of an element gives the sort that its note names. Unless the quantity names an element, that atom can be of another element from one member to the next, as the one that binds comes first. Outside metals each face has its own zero, its vacuum level, so a change of binding energy between faces includes that of their potentials, and spectra wouldn't show it as it stands. Members can differ in their site and coverage, and their own records have the known errors."], "members": [{"member": "Cl", "note": "1s of B in BCl2, bonded to 2 Cl, and to N and Ti of the surface; its sort is unchecked against measurements", "r²SCAN": 190.45, "RPBE": 190.71, "PBEsol": 190.7}, {"member": "H (monomer)", "note": "1s of B in BH2, bonded to 2 H, and to N and Ti of the surface; its sort is unchecked against measurements", "r²SCAN": 188.9, "RPBE": 189.23, "PBEsol": 189.17}], "agreement": {"margin": 0.1, "all methods": {"on_each_member's_sign": {"agree": 2, "disagree": 0}, "on_each_pair's_order": {"agree": 1, "disagree": 0}}, "RPBE against r²SCAN": {"on_each_member's_sign": {"agree": 2, "disagree": 0}, "on_each_pair's_order": {"agree": 1, "disagree": 0}, "mean_difference": 0.295, "mean_absolute_difference_as_percent_of_the_mean_size": 0.2, "mean_absolute_difference_in_changes_between_members_as_percent_of_their_mean_size": 4.5}, "PBEsol against r²SCAN": {"on_each_member's_sign": {"agree": 2, "disagree": 0}, "on_each_pair's_order": {"agree": 1, "disagree": 0}, "mean_difference": 0.26, "mean_absolute_difference_as_percent_of_the_mean_size": 0.1, "mean_absolute_difference_in_changes_between_members_as_percent_of_their_mean_size": 1.3}}}, {"quantity": "shift from the substrate's own line, of a surface atom that the species has changed, in eV", "methods_and_checks": ["Plane-wave PAW DFT in VASP 6.6.1, as the difference of total energies with and without a core hole, corrected on a surface for the hole's periodic images. Each functional takes the same structure, which r²SCAN+rVV10 in our DFT code relaxed, mostly from a learned potential's proposal. Each element's binding energies are tied to one measured line, so the functionals' agreement on their size shows little, and it's their changes between members that test them. The runs have a frozen core, and on our test molecules r²SCAN's 2p shifts of Al, Si, P and S were on average 6 to 7% larger than all-electron PySCF's, by up to 0.6 eV, and some metals' were off by as large a share or more. A small shift whose initial- and final-state parts nearly cancel can be off by a larger one. A member with unlike atoms of an element gives the sort that its note names. Unless the quantity names an element, that atom can be of another element from one member to the next, as the one that binds comes first. Outside metals each face has its own zero, its vacuum level, so a change of binding energy between faces includes that of their potentials, and spectra wouldn't show it as it stands. Members can differ in their site and coverage, and their own records have the known errors."], "members": [{"member": "Cl", "note": "2p3/2 of surface Ti bonded to 5 N, and to B of the species; its sort is unchecked against measurements", "r²SCAN": -0.05, "RPBE": -0.09, "PBEsol": -0.12}, {"member": "H (monomer)", "note": "2p3/2 of surface Ti bonded to 5 N and H, and to B of the species; its sort is unchecked against measurements", "r²SCAN": 0.14, "RPBE": 0.11, "PBEsol": 0.1}], "agreement": {"margin": 0.1, "all methods": {"on_each_member's_sign": {"agree": 0, "disagree": 0, "too_close_to_tell": 2}, "on_each_pair's_order": {"agree": 1, "disagree": 0}}, "RPBE against r²SCAN": {"on_each_member's_sign": {"agree": 1, "disagree": 0, "too_close_to_tell": 1}, "on_each_pair's_order": {"agree": 1, "disagree": 0}, "mean_difference": -0.035, "mean_absolute_difference_as_percent_of_the_mean_size": null, "mean_absolute_difference_in_changes_between_members_as_percent_of_their_mean_size": 5.3}, "PBEsol against r²SCAN": {"on_each_member's_sign": {"agree": 0, "disagree": 0, "too_close_to_tell": 2}, "on_each_pair's_order": {"agree": 1, "disagree": 0}, "mean_difference": -0.055, "mean_absolute_difference_as_percent_of_the_mean_size": null, "mean_absolute_difference_in_changes_between_members_as_percent_of_their_mean_size": 15.8}}}]}